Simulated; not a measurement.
{"formula": "MgZnGa", "space_group": "P-6m2", "property": "plasma frequency and Fermi velocity", "method": {"name": "r²SCAN", "program": "The DFT code and BoltzTraP2 26.3.1", "known_error": "In our tests on 28 metals, its plasma frequencies missed the measured ones by 13% in the median and were mostly too high, most of all in the magnets Fe and FeSn, at 1.7 and 2.6 times the measured."}, "notes": ["BoltzTraP2 interpolated the bands from 297 irreducible k-points. The sums over the Fermi surface are at 300 K, without spin–orbit coupling. The plasma frequency is Drude's, unscreened. All electrons are taken to have one mean free path λ, which isn't calculated. Correlations that make electrons heavier are left out."], "values": {"plasma_frequency_eV": 8.32, "rms_fermi_velocity_1e5_m_per_s": 12.8, "resistivity_times_mean_free_path_1e-16_ohm_m2": 9.62, "lowest_plasma_frequency_eV": 6.91, "highest_plasma_frequency_eV": 10.58, "resistivity_times_mean_free_path_along_best_axis_1e-16_ohm_m2": 6.76, "resistivity_times_mean_free_path_along_worst_axis_1e-16_ohm_m2": 12.2}, "structure": {"cell": {"a": 4.301, "c": 3.266}, "sites": [["Mg", "1a", 0, 0, 0], ["Zn", "1d", "1/3", "2/3", 0.5], ["Ga", "1f", "2/3", "1/3", 0.5]], "relaxed_in": "r²SCAN", "starting_structure": "a calculated one from the Alexandria database"}, "ground_state": {"method": "r²SCAN", "program": "dft", "energy_above_hull_meV_per_atom": 46, "magnetic_order": "none"}, "notes_on_the_results": {"notes": ["The plasma frequency is 6.91 eV in the ab plane and 10.58 along c, with a root mean square of 8.32. On their own k-mesh, these sums have 0.28 states per eV and atom at the Fermi level.", "The resistivity times λ is 12.2 × 10⁻¹⁶ Ω m² in the ab plane and 6.76 along c, with a harmonic mean of 9.62.", "The remaining notes are on the crystal's structure and ground state.", "Another structure of this formula, one from Alexandria in space group C2/m, lies 7 meV per atom below the crystal."]}, "run_times": {"this_property": ["r²SCAN single point with band energies, 3 runs (3 atoms, 972 k-points): from 4 s (bands at 128 k-points) to 6 s (bands at 320 k-points) on 4 vCPUs (AMD EPYC), summing to 15 s.", "BoltzTraP2, band interpolation and Boltzmann transport, 2 runs (3 atoms, 4 bands): 11 s (128 irreducible k-points) and 11 s (297 irreducible k-points) on 4 vCPUs (AMD EPYC).", "Together these used 2.5 vCPU-minutes."]}}